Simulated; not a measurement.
{"formula": "CoNi", "space_group": "P4/nmm", "property": "orbital make-up of the electronic states", "method": {"name": "r²SCAN, with Löwdin's projections of the states", "program": "our DFT code", "known_error": "In our tests on 61 crystals, our DFT code and VASP agreed within 0.05 eV on a centre and 1 point on a share nine times in ten, but another choice of orbitals often changes a share by 10 to 60% of itself, and typically moves a centre by 0.1 eV, or by 0.3 for an early metal's d and 0.7 for a metal's p."}, "notes": ["Our DFT code projects the states on free atoms' orbitals, made orthogonal by Löwdin's method, and our own script averages over energy, so counts and shares are approximate.", "A shell's centre is the mean energy of the middle 80% of its filled states, over all its element's atoms, and its marks are the means around their 10% and 90% points. Its count includes its share of the bonds, so a formally empty shell has one too.", "Energies are from the Fermi level, and states are counted down to −12 eV. A shell may have gaps between its marks, so its centre is a mean and needn't be a level. Weight in a distant band can pull a mark far out, and the centre too.", "Densities of states are of both spins, and are converged to about 5%, except beside narrow peaks and in dips. Those at the Fermi level are averaged over about 0.1 eV, so beside a steep edge they take in its tail.", "The rest of the states lies in shells that aren't named, such as most elements' outer s, or in no orbital, as between the atoms. Most metals' empty p shells aren't projected on, so their neighbours' counts and shares take in part of that weight.", "The remaining notes are on the crystal's structure and ground state.", "r²SCAN puts the magnetic metals Cr, Fe and Co too low in energy beside many of their compounds, so one that has been made can seem unstable, most of all where that element is among its competing phases.", "r²SCAN can give a metal moments that are too large, or that the real one lacks, and can choose the wrong order."], "values": {"filled_shells": {"Co 3d": {"electrons_per_atom": 7.7, "centre_eV": -3.0, "lower_mark_eV": -5.1, "upper_mark_eV": -0.9}, "Ni 3d": {"electrons_per_atom": 8.8, "centre_eV": -2.35, "lower_mark_eV": -4.4, "upper_mark_eV": -0.8}}, "states_at_the_fermi_level_per_eV_per_atom": 0.83, "mean_states_per_eV_per_atom_in_ranges_from_the_fermi_level": {"−1.5 to 0 eV": 1.43, "−0.3 to 0 eV": 0.91, "0 to 0.3 eV": 0.93, "0 to 1.5 eV": 0.96}, "shares_at_the_fermi_level_percent": {"Ni 3d": 48, "Co 3d": 41, "the rest": 11}, "states_at_the_fermi_level_per_eV_per_atom_of_its_element": {"Co 3d": 0.69, "Ni 3d": 0.81}}, "structure": {"origin_choice": 2, "cell": {"a": 2.47, "c": 6.959}, "sites": [["Co", "2c", 0.25, 0.25, 0.1241], ["Ni", "2c", 0.25, 0.25, 0.6264]], "relaxed_in": "r²SCAN", "starting_structure": "a calculated one from the Alexandria database"}, "ground_state": {"method": "r²SCAN", "program": "our DFT code", "energy_above_hull_meV_per_atom": 27, "magnetic_order": "ferromagnetic"}, "notes_on_the_results": {"notes": ["Within 1.5 eV of the Fermi level the density of states, per eV and atom and averaged over about 0.1 eV, is highest (2.60) at −1.35 eV. Within 1.5 eV of the Fermi level it is lowest (0.38) at the upper end of that range.", "The remaining notes are on the crystal's structure and ground state.", "The crystal lies 27 meV per atom above another structure of this formula, one from our own calculations in space group Pmma."]}, "run_times": {"this_property": ["Our DFT code, r²SCAN single point with density of states (4 atoms, 980 k-points, 6,760-point k-mesh for the density of states, spin-polarised): 53 s on 4 vCPUs (AMD EPYC)."]}}